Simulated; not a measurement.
{"formula": "AlSnSbO6", "space_group": "P-31c", "property": "point defect", "of": {"defect": "Sn vacancy"}, "method": {"name": "r²SCAN supercell at one k-point, searched from several starting structures in PBEsol, corrected for its size, and set against HSE06's band edges", "program": "VASP 6.6.1, with our DFT code for the band edges and the permittivity, and pydefect 0.10.1 for the correction"}, "notes": ["Charges from +4 to −4 were calculated, in a supercell of 72 atoms whose images lie 10.0 Å apart. There, at one mean-value k-point, away from Γ, VASP relaxed 67 defect structures with PBEsol, and then, with r²SCAN, the best at each charge that the defect held. A relaxation stops, often at its first step in the second functional, once it is predicted to gain under 4 meV more in the first or 8 meV in the second, and that gain is counted. One that runs out of steps may have up to 50 meV left. The size correction (after Kumagai and Oba) uses a static permittivity of 10.7 to 12.3 by axis.", "At a charge of −2 or above, the vacancy's holes can bond the anions around it in many ways. So further starting structures brought those anions together, or moved one towards the empty site. The most promising new structures, if any, were also relaxed in r²SCAN, and count where it finds them clearly lower. A still lower one isn't ruled out.", "Each charge's spin was chosen at a k-point that splits degenerate levels, and in PBEsol unless another came close there, so a higher one may be the true one.", "The remaining notes are on the crystal's structure and ground state.", "The gap in r²SCAN is typically 20 to 30% too narrow, by our tests."], "caution": "Some of these results are doubtful; see the notes after them.", "values": {"stable_charges": null, "transition_levels": null, "formation_energy_with_fermi_level_at_valence_band_top_eV": null, "formation_energy_with_fermi_level_in_mid_gap_eV": null}, "structure": {"cell": {"a": 4.997, "c": 8.867}, "sites": [["Al", "2c", "1/3", "2/3", 0.25], ["Sn", "2b", 0, 0, 0], ["Sb", "2d", "2/3", "1/3", 0.25], ["O", "12i", 0.0113, 0.3521, 0.1323]], "relaxed_in": "r²SCAN", "starting_structure": "a calculated one from the Alexandria database"}, "ground_state": {"method": "r²SCAN", "program": "our DFT code", "energy_above_hull_meV_per_atom": 42, "magnetic_order": "none"}, "notes_on_the_results": {"notes": ["The band edges are HSE06's, by our DFT code, 3.6 eV apart. Aligned by the mean electrostatic potential, HSE06's valence-band top lies 0.89 eV below r²SCAN's, and its conduction-band bottom 0.17 eV above r²SCAN's, whose gap is 2.49 eV with the supercell's settings. These values leave out spin–orbit coupling, which hardly changes the ground state's gap. Unless it is said below, a deep level stays put while those edges move, so its depth changes by that edge's shift.", "The defect's levels aren't settled, since at a charge of 0 a run didn't finish or didn't settle.", "The study goes on without counting those runs of the defect, so none of the numbers below is settled. That leaves no calculated state at a charge of 0, though one there may be stable. It may lie far lower, so any formation energy below may be far too high, and any charge beyond those that were calculated is a guess. As the Fermi level rises through the gap, the defect's charge goes from +3 to +2, then +1, then −1, then −2, then −3, then −4. (+3/+2) lies 0.68 eV above the valence-band top and 2.88 eV below the conduction-band bottom. (+2/+1) lies 1.31 eV above the valence-band top and 2.25 eV below the conduction-band bottom. (+1/−1) isn't settled: at a charge of 0, a state that holds its hole may be missing. Whatever that state's energy, the charges +1 and −1 cross 1.72 eV above the valence-band top and 1.84 eV below the conduction-band bottom, so the acceptor level is at least that deep. The charge of +1 may not be stable at all, since the state at a charge of 0 may lie lower. (−1/−2) lies 2.01 eV above the valence-band top and 1.55 eV below the conduction-band bottom. (−2/−3) isn't settled: it comes out 2.04 eV above the valence-band top and 1.52 eV below the conduction-band bottom, but would move towards the trapped hole's level by as much as that one is too deep. The crossing (−2/−4) doesn't depend on that, and lies 2.44 eV above the valence-band top. (−3/−4) lies 2.83 eV above the valence-band top and 0.73 eV below the conduction-band bottom: its hole traps itself on a single O (one with 1 Al and 1 Sb neighbours). That comes from the closed shell's own orbital, counted from the band edge, which avoids the self-interaction that spreads such a carrier. This level moves with that edge, so HSE06's shift is no part of its depth.", "At a charge of −4, its 6 nearest O (at first 2.09 Å away) move about 0.15 Å outwards. At a charge of −2, with two unpaired electrons and 66% of the atoms' spin on six O, its 6 nearest O (at first 2.09 Å away) move about 0.1 Å outwards. At a charge of −1, with three unpaired electrons and 69% of the atoms' spin on six O, its 6 nearest O (at first 2.09 Å away) move about 0.1 Å outwards. At a charge of +1, with five unpaired electrons and 74% of the atoms' spin on six O, its 6 nearest O (at first 2.09 Å away) move about 0.05 Å outwards. At a charge of +2, with six unpaired electrons and 75% of the atoms' spin on six O, its 6 nearest O (at first 2.09 Å away) move about 0.05 Å outwards. At a charge of −3 the defect has the trapped hole. 80% of its orbital is on one O, with 6% on another O nearby. The first O's bond to Al, of 1.79 Å, lengthens by 0.10 Å, and its bond to Sb, of 1.87 Å, lengthens by 0.12 Å.", "Formation energy, not settled: 9.61 eV with the Fermi level in mid-gap (5.96 eV at the valence-band top and 4.03 eV at the conduction-band bottom), under the conditions of growth that favour the defect most, with a chemical potential, counted from the element at 0 K, of −3.41 eV for Sn, in equilibrium with O₂ gas at 1000 K and 1 bar and solid SnO₂ from the Materials Project. Under the conditions that favour it least, it costs 1.81 eV more. These energies put the crystal 42 meV per atom above its competing phases of other formulas, so it is taken as level with them, which narrows the chemical potentials' range or fixes them.", "At a charge of −2 the defect can capture a hole from the valence-band top, which frees 2.01 eV. Its luminescence isn't settled, since its levels aren't, so these numbers are only for information. The atoms then move, by 0.6 amu^½ Å in mass-weighted distance, and give 0.37 eV to phonons, so the emission peaks at 1.64 eV. Of that relaxation, 0.28 eV is the correction for the cell's size, mostly for the ions' polarisation beyond it. The motion and its forces are only those within the cell. By the forces that set off that motion, the phonons' mean energy is 77 meV, and so the Huang–Rhys factor is 4.9. That makes the band 0.40 eV wide at half its height in the cold, and 0.42 eV at 300 K. The two states' parabolas cross 1.8 eV up, which is the classical barrier to capture without light. Any error in HSE06's gap passes into these energies.", "These further numbers aren't settled. A state at a charge of +4 isn't counted, since this method can't put a further, loosely held hole on the same footing as the trapped first one. If it is counted, then by r²SCAN's own states, at +4, +3, +2, +1, −1, −2, −3 and −4, without the trapped one, (+4/+3) lies 0.05 eV above the valence-band top."], "on_the_method": {"known_error": "This sort of defect wasn't checked systematically, but donors' levels deeper than 0.1 eV were 0.4 eV from measured ones on average, and anion vacancies' 0.6 eV; formation energies were 0.5 eV off for Schottky and Frenkel pairs, nearly all in halides, and a like calculation of neutral oxygen vacancies was 0.8 eV off."}}, "run_times": {"this_property": ["Our DFT code, r²SCAN single point (18 atoms, 75 k-points): 11 s on 4 vCPUs (Intel Xeon).", "Our DFT code, HSE06 single point with band energies (18 atoms, 75 k-points, bands at 1 k-point): 76 s on 16 vCPUs (Intel Xeon).", "Our DFT code, r²SCAN single point with band energies (18 atoms, 144 k-points, bands at 4 k-points): 13 s on 4 vCPUs (Intel Xeon).", "Our DFT code, r²SCAN DFPT Γ-point phonons, permittivity and Born charges with their ground state (18 atoms, 75 k-points, further k-points of its own for the field's response): 55 s on 16 vCPUs (Intel Xeon).", "pydefect, finite-size charge corrections, 77 runs: 1 to 4 s each on 4 vCPUs, summing to 2.7 min.", "Its runs, timed or not, include those on the perfect crystal, and any on an element, but not those behind its hull of competing phases."]}}